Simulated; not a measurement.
{"formula": "RbPuBr6", "space_group": "C2/m", "property": "relaxed structure and formation energy", "method": {"name": "r²SCAN+rVV10", "program": "dft", "known_error": "On compounds of Pa to Cm in our tests, with or without rVV10, it missed over 50 measured formation enthalpies by 0.07 to 0.08 eV per atom and 147 volumes by 2.2% on average."}, "notes": ["A learned potential took the relaxation's first steps, and DFT finished it. No distortion of lower symmetry was looked for, except any that an order of spins or orbitals brings, so the crystal may be unstable against one.", "The values with spin–orbit coupling rest on a further run, with no atom moved and the spins started along c. All the others leave it out. With Pa to Cm we haven't tested the coupling's effect on the formation energy against measurement, and it can differ much between functionals and between programs.", "The hull is built from a list of measured and predicted phases of these elements, in the same method. Most of those were relaxed by a learned potential and then loosely by DFT, which in a few left the potential's cell as it was.", "In our tests the cohesive energies of Th to Cm missed by up to 1 eV per atom.", "The density takes Pu's mass number as 244.", "A label such as Br1 counts that element's sites, in the structure's order.", "The formation energy is relative to bcc Rb, distorted δ-Pu (not its usual form, antiferromagnetic in r²SCAN+rVV10, unlike the real metal) and solid Br₂.", "Our list of phases has no other structure of this formula, so none was compared.", "A partly filled 5f shell has several states in r²SCAN, and a calculation can end in one that is up to 0.1 eV per atom above the lowest, with another gap and another ranking of the magnetic orders.", "The moments on plutonium are the spins alone, without the orbital moment, which opposes the spin and is usually as large or larger. The real moments on plutonium, and their order, may be quite different, or they may vanish.", "Plutonium has no stable isotope, so this crystal is radioactive.", "Its gap is called direct or indirect in the zone of the magnetic cell, which is twice as large as the crystal's primitive cell and folds its bands. r²SCAN puts the filled 5f levels of plutonium too high and the empty ones too low, so the real gap may be much wider than r²SCAN's, as it was by 1.5 to 2 eV in our tests of three dioxides.", "Its two gaps alone don't show whether spin–orbit coupling has inverted the bands.", "r²SCAN+rVV10 can choose the wrong magnetic order, or give one to a crystal that really has none."], "values": {"formation_energy_eV_per_atom": -1.446, "energy_above_hull_meV_per_atom": 80, "cohesive_energy_eV_per_atom": 3.12, "band_gap_eV": 0.28, "gap_is_direct": true, "least_direct_gap_eV": 0.28, "density_g_per_cm3": 4.76, "volume_Å3_per_atom": 35.28, "magnetic_order": "antiferromagnetic", "kind_of_order_is_decided_in_this_method": true, "net_moment_μB_per_formula_unit": 0.0, "formation_energy_with_spin_orbit_eV_per_atom": -1.486, "band_gap_with_spin_orbit_eV": 0.51, "dimensions_of_bonding": 3, "is_polar": false, "nearest_neighbours_Å": {"Pu–Br": 2.68, "Rb–Br": 3.7}, "neighbours": {"Rb": "12 Br at 3.70 to 3.81 Å", "Pu": "6 Br at 2.68 Å [PuBr₆ octahedron]", "Br1": "1 Pu at 2.68 Å and 2 Rb at 3.70 and 3.81 Å", "Br2": "1 Pu at 2.68 Å and 2 Rb at 3.74 and 3.79 Å"}, "lowest_mixture_of_other_formulas": [{"formula": "Rb2PuBr6", "space_group": "P6_3mc", "share_of_atoms": 0.562, "formation_energy_eV_per_atom": -1.833, "structure_is_by_analogy": true}, {"formula": "PuBr4", "space_group": "C2/c", "share_of_atoms": 0.312, "formation_energy_eV_per_atom": -1.583, "structure_is_by_analogy": true}, {"formula": "Br2", "share_of_atoms": 0.125}], "energy_above_that_mixture_meV_per_atom": 80}, "structure": {"cell": {"a": 8.59, "b": 10.228, "c": 6.657, "beta": 105.15}, "sites": [["Rb", "2a", 0, 0, 0], ["Pu", "2d", 0, 0.5, 0.5], ["Br", "4i", 0.2103, 0, 0.5801], ["Br", "8j", 0.1077, 0.3168, 0.7903]], "relaxed_in": "r²SCAN+rVV10", "before_relaxation": {"source": "a calculated one from the Alexandria database", "space_group": "C2/m", "cell": {"a": 8.703, "b": 11.191, "c": 6.886, "beta": 106.27}, "sites": [["Rb", "2a", 0, 0, 0], ["Pu", "2d", 0, 0.5, 0.5], ["Br", "4i", 0.2192, 0, 0.5946], ["Br", "8j", 0.1181, 0.3307, 0.7809]]}}, "notes_on_the_results": {"notes": ["The crystal's structure is within 0.1 Å of space group R-3m."]}, "run_times": {"relaxation_and_ground_state": ["The learned potential PET-OMat, first guess at the structure, which DFT may not use (8 atoms): 10 s on 4 vCPUs (AMD EPYC).", "r²SCAN+rVV10 single point, 5 runs (8 atoms, spin-polarised): from 43 s (48 k-points, light settings) to 92 s (36 k-points) on 4 vCPUs (Intel Xeon), summing to 5.2 min.", "r²SCAN+rVV10 single point, 7 runs (spin-polarised): from 18 s (16 atoms, 24 k-points, light settings) to 54 s (8 atoms, 192 k-points) on 16 vCPUs (Intel Xeon), summing to 3.7 min.", "r²SCAN+rVV10 relaxation, 6 runs (spin-polarised): from 50 s (8 atoms, 75 k-points, 2 steps) to 4.5 min (16 atoms, 45 k-points, 9 steps) on 16 vCPUs (Intel Xeon), summing to 13 min.", "r²SCAN+rVV10 single point with band energies, 3 runs (16 atoms, spin-polarised): from 44 s (24 k-points, bands at 9 k-points) to 2.4 min (80 k-points, bands at 90 k-points) on 16 vCPUs (Intel Xeon), summing to 4.3 min.", "r²SCAN+rVV10+SOC single point with band energies, 2 runs (16 atoms, 24 k-points): 4.5 min (bands at 9 k-points) and 17 min (with a search for the band edges over many further k-points) on 16 vCPUs (Intel Xeon).", "Together these used 12 vCPU-hours."]}}